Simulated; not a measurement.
{"formula": "Ag6Ga5", "space_group": "C2/m", "property": "plasma frequency and Fermi velocity", "method": {"name": "r²SCAN", "program": "The DFT code and BoltzTraP2 26.3.1", "known_error": "In our tests on 28 metals, its plasma frequencies missed the measured ones by 13% in the median and were mostly too high, most of all in the magnets Fe and FeSn, at 1.7 and 2.6 times the measured."}, "notes": ["BoltzTraP2 interpolated the bands from 6332 irreducible k-points. The sums over the Fermi surface are at 300 K, without spin–orbit coupling. The plasma frequency is Drude's, unscreened. All electrons are taken to have one mean free path λ, which isn't calculated. Correlations that make electrons heavier are left out."], "values": {"plasma_frequency_eV": 6.3, "rms_fermi_velocity_1e5_m_per_s": 9.33, "resistivity_times_mean_free_path_1e-16_ohm_m2": 12.4, "lowest_plasma_frequency_eV": 4.86, "highest_plasma_frequency_eV": 6.97, "resistivity_times_mean_free_path_along_best_axis_1e-16_ohm_m2": 10.4, "resistivity_times_mean_free_path_along_worst_axis_1e-16_ohm_m2": 19.1}, "structure": {"cell": {"a": 7.318, "b": 10.305, "c": 5.367, "beta": 107.22}, "sites": [["Ag", "4i", 0.3268, 0, 0.795], ["Ag", "8j", 0.1813, 0.3626, 0.6879], ["Ga", "2a", 0, 0, 0], ["Ga", "4g", 0, 0.2591, 0], ["Ga", "4h", 0, 0.1304, 0.5]], "relaxed_in": "r²SCAN", "starting_structure": "a calculated one from the Alexandria database"}, "ground_state": {"method": "r²SCAN", "program": "dft", "energy_above_hull_meV_per_atom": 96, "magnetic_order": "none"}, "notes_on_the_results": {"notes": ["The plasma frequency is 6.97 eV at 15° from c, 6.85 along b and 4.86 at 15° from the normal to the bc plane, with a root mean square of 6.30. On their own k-mesh, these sums have 0.31 states per eV and atom at the Fermi level.", "The resistivity times λ is 10.4 × 10⁻¹⁶ Ω m² along b, 10.7 at 13° from c and 19.1 at 13° from the normal to the bc plane, with a harmonic mean of 12.4."]}, "run_times": {"this_property": ["r²SCAN single point with band energies, 16 runs (11 atoms, 240 k-points): from 12 s (bands at 320 k-points) to 71 s (bands at 1,055 k-points) on 16 vCPUs, summing to 10 min.", "BoltzTraP2, band interpolation and Boltzmann transport, 4 runs (11 atoms): from 12 s (5 bands, 124 irreducible k-points) to 54 s (6 bands, 2,404 irreducible k-points) on 4 vCPUs (AMD EPYC), summing to 99 s.", "BoltzTraP2, band interpolation and Boltzmann transport (11 atoms, 6 bands, 6,332 irreducible k-points): 2.4 min on 32 vCPUs (AMD EPYC).", "Together these used 4.0 vCPU-hours."]}}